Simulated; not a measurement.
{"formula": "Na2HfSi2O7", "space_group": "P-1", "property": "band gap", "method": {"name": "HSE06, without phonons or spin–orbit coupling, but for the values that name the coupling", "program": "dft"}, "notes": ["The change that spin–orbit coupling makes to the gap is from HSE06 made self-consistent with it."], "values": {"band_gap_eV": 6.48, "gap_type": "direct", "valence_top_at": "Γ", "conduction_bottom_at": "Γ", "least_direct_gap_eV": 6.48, "band_gap_with_spin_orbit_eV": 6.48, "least_direct_gap_with_spin_orbit_eV": 6.48}, "structure": {"cell": {"a": 5.43, "b": 6.558, "c": 8.839, "alpha": 70.98, "beta": 87.72, "gamma": 86.04}, "sites": [["Na", "2i", 0.2399, 0.3875, 0.1057], ["Na", "2i", 0.2604, 0.1539, 0.5072], ["Hf", "2i", 0.2783, 0.7925, 0.2725], ["Si", "2i", 0.1867, 0.5606, 0.6643], ["Si", "2i", 0.2737, 0.8516, 0.8549], ["O", "2i", 0.0363, 0.0092, 0.7863], ["O", "2i", 0.0978, 0.5062, 0.326], ["O", "2i", 0.2196, 0.6139, 0.8348], ["O", "2i", 0.2167, 0.7804, 0.5138], ["O", "2i", 0.3218, 0.7849, 0.0438], ["O", "2i", 0.3879, 0.3713, 0.6627], ["O", "2i", 0.4738, 0.0701, 0.2463]], "relaxed_in": "r²SCAN", "starting_structure": "a calculated one from the Materials Cloud three-dimensional crystals database, as copied in the data set Massive Atomic Diversity"}, "ground_state": {"method": "r²SCAN", "program": "dft", "energy_above_hull_meV_per_atom": 0, "band_gap_eV": 5.4, "band_gap_with_spin_orbit_eV": 5.4, "magnetic_order": "none"}, "notes_on_the_results": {"on_the_method": {"known_error": "In our tests on 19 crystals other than halides to which it gave over 6 eV, HSE06 missed the measured gap, mostly an edge of absorption, by 0.65 eV on average, and was usually too narrow."}}, "run_times": {"this_property": ["HSE06 single point with band energies (24 atoms, 18 k-points, bands at 6 k-points): 28 s on 16 vCPUs (AMD EPYC).", "HSE06 single point (24 atoms, 18 k-points): 17 s on 16 vCPUs (AMD EPYC).", "HSE06+SOC single point (24 atoms, 18 k-points): 1.7 min on 16 vCPUs (AMD EPYC).", "Together these used 40 vCPU-minutes."]}}